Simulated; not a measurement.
{"formula": "Ca2InTaO6", "space_group": "P2_1/c", "property": "elastic stiffness", "method": {"name": "r²SCAN, from the stresses under strains of about 1% with the atoms relaxed, at 0 K", "program": "dft", "known_error": "In our tests of r²SCAN on semiconductors and insulators without moments, the bulk modulus was typically 6% from the measured one (167 crystals), and the shear modulus 4%, mostly too high (57)."}, "notes": ["The constants are the independent ones, in Voigt's notation, with x along a and y in the plane of a and b.", "The first three moduli are a polycrystal's, as Hill's means of Reuss's and Voigt's bounds, and they give the sound speeds and the Debye temperature. The hydrostatic bulk modulus is a single crystal's, in the limit of zero pressure. The minimum conductivity is Cahill's estimate of what vibrations alone would carry in the same solid fully disordered, at high temperature, and isn't the crystal's.", "An elastically stable crystal can still have unstable vibrations.", "The values leave out spin–orbit coupling.", "The remaining notes are on the crystal's structure and ground state.", "In a wide-gap oxide of Ti, V, Nb, Ta, Mo or W, the gap in r²SCAN is typically 0 to 15% below the measured edge of absorption, by our tests."], "values": {"bulk_modulus_GPa": 165, "shear_modulus_GPa": 84.7, "young_modulus_GPa": 217, "poisson_ratio": 0.28, "elastically_stable": true, "elastic_constants_GPa": {"C11": 261, "C12": 121, "C13": 101, "C22": 298, "C23": 105, "C33": 273, "C44": 94.1, "C55": 79.3, "C66": 83.7, "C15": 1.1, "C25": -5.5, "C35": 10.5, "C46": -1.4}, "density_g_per_cm3": 6.28, "hydrostatic_bulk_modulus_GPa": 164, "bulk_modulus_bounds_GPa": [164, 165], "shear_modulus_bounds_GPa": [84.2, 85.1], "universal_anisotropy_index": 0.06, "bulk_over_shear_modulus": 1.95, "young_moduli_along_x_y_z_GPa": [198, 226, 219], "linear_compressibilities_along_x_y_z_per_TPa": [2.2, 1.67, 2.21], "longitudinal_sound_speed_km_per_s": 6.65, "transverse_sound_speed_km_per_s": 3.67, "mean_sound_speed_km_per_s": 4.09, "debye_temperature_K": 525, "minimum_lattice_thermal_conductivity_W_per_m_K": 1.4}, "structure": {"cell": {"a": 5.514, "b": 5.718, "c": 9.634, "beta": 124.73}, "sites": [["Ca", "4e", 0.2329, 0.0544, 0.7472], ["In", "2a", 0, 0, 0], ["Ta", "2d", 0.5, 0, 0.5], ["O", "4e", 0.157, 0.1898, 0.4488], ["O", "4e", 0.2549, 0.7126, 0.4404], ["O", "4e", 0.3667, 0.0405, 0.2611]], "relaxed_in": "r²SCAN", "starting_structure": "a calculated one from the Materials Project"}, "ground_state": {"method": "r²SCAN", "program": "dft", "energy_above_hull_meV_per_atom": 0, "magnetic_order": "none"}, "run_times": {"this_property": ["r²SCAN relaxation in a fixed cell for the elastic constants, 9 runs (20 atoms, 72 k-points): from 20 s (2 steps) to 2.3 min (4 steps) on 4 vCPUs, summing to 7.9 min."]}}